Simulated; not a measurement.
{"formula": "Mg2Cu3Ge2", "space_group": "C2/m", "property": "Bader charges", "method": {"name": "r²SCAN, with Bader's analysis of the density", "program": "our DFT code", "known_error": "In our tests on over 100 crystals, our DFT code's and VASP's mean charges of an element differed by 0.01 e in the median, and by about 0.3 e at most, in perchlorates, where our DFT code's match a calculation with all the electrons."}, "notes": ["Sites are numbered by element in the order of the structure's list, and are given only where an element's atoms differ by 0.05 e or more.", "A Bader charge is not an oxidation state: in a salt it's usually smaller, and in an alloy it also counts how the atoms share the space.", "Our own script averages the atoms' charges, and gives any maximum of the density on a bond between two like atoms of a non-metal or metalloid to those atoms.", "Electrons between the atoms, as in an electride, count as an atom's unless the density has a maximum there."], "values": {"mean_charges_e": {"Mg": 1.61, "Cu": -0.43, "Ge": -0.97}, "charges_of_unlike_sites_e": {"Cu1": -0.18, "Cu2": -0.55}, "mean_basin_volumes_Å3": {"Mg": 6.2, "Cu": 16.5, "Ge": 23.4}}, "structure": {"cell": {"a": 9.543, "b": 3.938, "c": 6.328, "beta": 113.96}, "sites": [["Mg", "4i", 0.366, 0, 0.2477], ["Cu", "2a", 0, 0, 0], ["Cu", "4i", 0.1077, 0, 0.4307], ["Ge", "4i", 0.3505, 0, 0.7859]], "relaxed_in": "r²SCAN", "starting_structure": "a calculated one from the Alexandria database"}, "ground_state": {"method": "r²SCAN", "program": "our DFT code", "energy_above_hull_meV_per_atom": 101, "magnetic_order": "none"}, "run_times": {"this_property": ["Our DFT code, r²SCAN single point with Bader charges (7 atoms, 864 k-points): 33 s on 16 vCPUs (Intel Xeon)."]}}